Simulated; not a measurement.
{"formula": "CdGa2S4", "space_group": "I-4", "property": "relaxed structure and ground state", "method": {"name": "rev-vdW-DF2", "program": "VASP 6.6.1", "in_general": "The crystal is relaxed with density functional theory in VASP, a plane-wave PAW code, using rev-vdW-DF2, a nonlocal van der Waals functional, with spin. DFT starts from a learned potential's guess (PET-MAD or PET-OMat) where that lies near the starting structure, and from the starting structure too where the guess goes far. A few collinear magnetic orders are tried wherever a moment survives, and the relaxation keeps the starting symmetry unless such an order lowers it. All this is at 0 K, for perfectly ordered crystals, without zero-point energy, spin–orbit coupling or a Hubbard U. VASP gives the energies, forces and stresses, and our own optimiser moves the atoms and the cell, with the stress corrected for the finite cutoff."}, "structure": {"cell": {"a": 5.556, "c": 10.262}, "sites": [["Cd", "2a", 0, 0, 0], ["Ga", "2b", 0, 0, 0.5], ["Ga", "2c", 0, 0.5, 0.25], ["S", "8g", 0.2274, 0.2355, 0.6382]], "relaxed_in": "rev-vdW-DF2", "starting_structure": "a measured one from the Crystallography Open Database", "before_relaxation": {"space_group": "I-4", "cell": {"a": 5.576, "c": 10.074}, "sites": [["Cd", "2a", 0, 0, 0], ["Ga", "2b", 0, 0, 0.5], ["Ga", "2c", 0, 0.5, 0.25], ["S", "8g", 0.23, 0.24, 0.64]]}}, "values": {"volume_Å3_per_atom": 22.63, "density_g_per_cm3": 3.98, "formation_energy_eV_per_atom": -0.721, "band_gap_eV": 2.06, "least_direct_gap_eV": 2.06, "magnetic_order": "none"}, "measured": ["Measured at an unlisted temperature: a = 5.576 Å and c = 10.074 Å (Hahn et al., Zeitschrift für anorganische und allgemeine Chemie 279, 241, 1955; COD 1537372). The relaxed volume is 1.1% larger. In the measured cell, the relaxed fractional coordinates put every atom within 0.04 Å of its measured place."], "notes_on_the_results": {"notes": ["Relaxed CdGa₂S₄: space group I-4, 7 atoms in the primitive cell, 22.63 Å³ per atom, 3.98 g/cm³", "Neighbours: Cd has 4 S at 2.54 Å [CdS₄ tetrahedron]. Ga1 has 4 S at 2.31 Å [GaS₄ tetrahedron, angles 104 to 112°]. Ga2 has 4 S at 2.31 Å [GaS₄ tetrahedron, angles 104 to 120°]. S has 2 Ga at 2.31 Å (110° apart) and 1 Cd at 2.54 Å. The shortest Cd–Ga distance is 3.78 Å and Ga–Ga 3.78 Å.", "Formation energy: −0.721 eV per atom, from hcp Cd (space group P6_3/mmc), α-Ga (space group Cmce) and orthorhombic S₈ (space group Fddd).", "Magnetism: no moments survive from a start with parallel spins.", "Band gap (rev-vdW-DF2): 2.06 eV, direct, at Γ."]}, "run_times": {"this_calculation": ["VASP, rev-vdW-DF2 single point, 2 runs (7 atoms): 27 s (32 k-points, spin-polarised, light settings) and 43 s (128 k-points) on 16 vCPUs (AMD EPYC).", "The learned potential PET-OMat, finite-difference Hessian to precondition DFT's relaxation (7 atoms): 9 s on 4 vCPUs (Intel Xeon).", "VASP, rev-vdW-DF2 relaxation (7 atoms, 32 k-points, 3 steps): 43 s on 16 vCPUs (AMD EPYC).", "VASP, rev-vdW-DF2 single point with band energies (7 atoms, 4×4×4 k-mesh, bands at 98 k-points): 61 s on 16 vCPUs (AMD EPYC).", "Together these used 47 vCPU-minutes."]}}